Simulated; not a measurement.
{"formula": "Ra2CeReO6", "space_group": "Fm-3m", "property": "magnetic ground state among collinear orders", "method": {"name": "r²SCAN+U (U = 1 eV on Ce)", "program": "dft", "known_error": "On oxides and halides of Ce and uranium we have tested it on only two measured magnets, which are too few to give its error."}, "notes": ["The moments are spins alone, and a site's is that within a sphere whose radius is about 0.4 of its atom's shortest bond. That holds only a third to three quarters of a 4d or 5d ion's spin.", "The values with spin–orbit coupling rest on a further run, with no atom moved and the spins started along c. All the others leave it out.", "Nearly all the compounds of Ra from which the hull is built are copies of like elements' compounds, so a missing competing phase is likelier than usual.", "The ground state's two gaps alone don't show whether spin–orbit coupling has inverted the bands.", "The magnetic orders were compared without spin–orbit coupling, which is strong on Re, and can change which is lowest."], "caution": "Some of these results are doubtful; see the notes after them.", "values": {"magnetic_order": "antiferromagnetic", "kind_of_order_is_decided_in_this_method": true, "net_moment_μB_per_formula_unit": 0.0, "site_moments_μB": {"Ce": [0.17, -0.17], "Re": [1.24, -1.24], "O": [0.04, -0.04]}, "with_spin_orbit": {"sizes_of_spin_moments_μB": {"Ce": 0.16, "Re": 1.2}}, "without_it_on_the_same_k_points": {"sizes_of_spin_moments_μB": {"Ce": 0.16, "Re": 1.24}}, "list_of_orders": [{"order": "the ground state's order (spins opposed in 2/3 of the Re–Re pairs at 6.06 Å)", "energy_meV_per_magnetic_atom": -44}, {"order": "spins opposed in half of the Re–Re pairs at 6.06 Å (no moment on Ce)", "energy_meV_per_magnetic_atom": -15.8}, {"order": "parallel spins (0.4 μB on Ce)", "energy_meV_per_magnetic_atom": 0}, {"order": "no moments", "energy_meV_per_magnetic_atom": 702}]}, "structure": {"cell": {"a": 8.573}, "sites": [["Ra", "8c", 0.25, 0.25, 0.25], ["Ce", "4a", 0, 0, 0], ["Re", "4b", 0.5, 0.5, 0.5], ["O", "24e", 0.265, 0, 0]], "relaxed_in": "r²SCAN+U (U = 1 eV on Ce)", "starting_structure": "a guess, made by putting other elements into another crystal's structure, with its cell estimated from like compounds, by learned potentials and a fit to DFT's volumes"}, "ground_state": {"method": "r²SCAN+U", "program": "dft", "energy_above_hull_meV_per_atom": 0}, "notes_on_the_results": {"notes": ["By their coarse meshes of k-points, the list's energies can be several meV off.", "Spins are opposed in 2/3 of the Re–Re pairs at 6.06 Å and in none at 8.57 Å. The spins form alternating (100) layers, 4.3 Å apart.", "This is the lowest state found from six collinear starts. The list's distances and energies, per Re, are from rougher runs with fewer k-points, on the structure relaxed from parallel spins. With the full k-points, and relaxed only where that promised a gain, this state lies 44 meV per Re below parallel spins. Relaxing this order promised next to no gain, so its structure is the one to which the parallel start relaxed.", "The crystal has moments on Re, which has no U, and in our tests on such compounds so narrow a gap in r²SCAN+U was typically a seventh of HSE06's."]}}